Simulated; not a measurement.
{"material": "amorphous Si₆₈H₁₈N₁₄ at 2.015 g/cm³", "family": "covalent amorphous films", "design": {"base": "Si", "second": "H", "second_percent": 18, "third": "N", "third_percent": 14, "fourth": null, "fourth_percent": 0, "packing": 85}, "nominal_atomic_percent": {"H": 18.0, "N": 14.0, "Si": 68.0}, "method": "One cell of this glass, which learned potentials quenched from the melt and DFT then relaxed. One cell's values scatter about the glass's. Springs hindered gas molecules from forming while it was hot, and where there is Si they also hinder any O from bonding to C or H. The density is an input. So fast a quench leaves far more dangling bonds than a real film has, and the composition may really crystallise or unmix. VASP then calculated the cells in r²SCAN+rVV10 at one k-point, without spin. A cell counts as relaxed if no force is over 0.15 eV/Å. A learned potential proposes how the ions follow a strain or a field, and directions in which it slides are pinned. That can leave one cell's modulus a fifth too high. The moduli are Voigt's averages, an upper bound. Neighbours are counted within 0.4 Å of the sum of their covalent radii but not across four-membered rings, and their means are over the atoms other than hydrogen. The mean bond length averages each kind of bond's median, and leaves out bonds to hydrogen. The formation energy is from the elements' crystals and molecules, whose runs had their own cutoff and k-meshes, with no correction. The electrons' responses are plain r²SCAN's. The spectrum is of independent electrons on a finer mesh, with the empty bands raised by HSE06's shift. The index is at 633 nm, from ε∞ in a finite field, with that spectrum's dispersion. A defect's absorption can pull a cell's index below √ε∞.", "check_against_measurements": {"summary": "Against measurements on deposited films, at their measured densities, this method's mean error, and its root-mean-square error in a change, were: Young's modulus 15% high and 31% (9 cases, and 4 with no value); index 31% high and 76% (10 cases, and 7 with no value); dielectric constant κ 4% low and 23% (13 cases, and 1 with no value). Over amorphous materials of all sorts, they were 1% high and 2% for 50 bond lengths, and 1% high and 13% for 53 coordination numbers. The index did no better than predicting no change. No formation energy or thermal conductivity was compared.", "properties": {"Young's modulus": {"bar": "missed, with an error in a change of 31%, against a bar of 22% and 143% for predicting no change", "least_change_taken_as_resolved": "37%"}, "dielectric constant κ": {"bar": "missed, with an error in a change of 23%, against a bar of 15% and 40% for predicting no change", "least_change_taken_as_resolved": "27%"}, "mean bond length": {"bar": "missed, with an error in a change of 2.7% among films, against a bar of 2% and 22% for predicting no change", "least_change_taken_as_resolved": "4%"}, "mean coordination number": {"bar": "missed, with an error in a change of 13% (15% among films), against a bar of 10% and 69% for predicting no change", "least_change_taken_as_resolved": "17%"}}, "failed": {"refractive index": "an error in a change of 76%, against a bar of 3.5% and 18% for predicting no change"}}, "atoms_in_the_cell": {"H": 20, "N": 16, "Si": 76}, "density_g_per_cm3": 2.015, "youngs_modulus_gpa": 85.772, "mean_coordination": 3.761, "mean_bond_length_angstrom": 2.224, "formation_energy_ev_per_atom": -0.021, "pressure_gpa": -2.573, "static_dielectric_constant": 11.435, "refractive_index": 3.467, "bulk_modulus_gpa": 50.457, "shear_modulus_gpa": 35.248, "electronic_dielectric_constant": 9.531, "hse06_gap_between_levels_at_gamma_ev": 1.208, "failures": [], "structure_from_the_learned_potential": {"cubic_cell_side_angstrom": 12.515, "positions_angstrom": {"H": [[0.217, 6.566, 0.551], [10.498, 3.478, 3.524], [12.276, 5.392, 3.785], [2.001, 0.465, 9.868], [1.152, 11.438, 1.746], [3.406, 10.895, 1.12], [0.998, 6.342, 3.352], [0.488, 8.114, 2.395], [12.124, 1.898, 2.733], [10.492, 11.605, 1.786], [0.307, 12.503, 4.898], [10.937, 0.144, 6.413], [11.515, 10.288, 3.926], [0.979, 3.68, 4.311], [3.028, 8.069, 0.387], [2.016, 8.802, 2.598], [10.322, 0.141, 8.552], [1.679, 1.038, 7.725], [11.706, 8.19, 4.337], [1.579, 2.515, 8.463]], "N": [[8.393, 11.004, 5.789], [6.901, 12.478, 10.719], [11.077, 5.635, 11.048], [7.963, 1.293, 0.394], [7.842, 10.777, 0.441], [8.37, 3.707, 1.924], [9.54, 12.24, 11.067], [9.575, 3.356, 11.613], [6.004, 1.898, 2.437], [0.076, 6.032, 3.062], [10.907, 4.76, 1.257], [8.7, 5.912, 0.056], [1.071, 8.926, 2.262], [9.733, 8.626, 5.935], [10.914, 10.778, 4.582], [6.803, 3.848, 12.284]], "Si": [[1.711, 3.781, 1.317], [6.952, 8.754, 8.085], [7.568, 4.915, 0.928], [5.533, 5.214, 7.993], [1.493, 10.287, 11.404], [11.834, 11.727, 5.698], [5.243, 9.702, 11.328], [3.906, 1.113, 12.119], [4.843, 2.085, 6.009], [9.234, 6.034, 8.065], [12.361, 10.386, 9.677], [9.682, 0.837, 9.695], [9.202, 8.378, 7.535], [8.065, 12.253, 12.014], [10.18, 6.823, 10.141], [3.86, 4.081, 6.813], [10.861, 7.45, 5.318], [0.754, 1.671, 1.8], [7.942, 2.658, 11.706], [5.215, 12.064, 10.752], [12.379, 7.229, 7.208], [3.572, 7.766, 5.283], [2.708, 1.406, 3.302], [8.616, 8.581, 2.995], [2.467, 12.362, 7.336], [12.476, 4.966, 7.848], [2.045, 4.795, 10.363], [3.164, 8.674, 11.54], [11.183, 8.482, 8.89], [1.733, 8.584, 6.696], [5.75, 6.08, 1.691], [3.502, 0.266, 5.287], [7.302, 12.216, 5.656], [5.346, 6.08, 10.201], [7.239, 6.041, 5.174], [8.948, 9.362, 0.755], [11.135, 11.667, 11.417], [10.964, 2.536, 10.824], [8.105, 1.675, 4.43], [0.667, 10.159, 1.149], [3.273, 3.514, 12.027], [7.736, 2.003, 1.997], [4.532, 12.186, 8.521], [3.586, 5.342, 4.836], [3.2, 6.928, 9.986], [0.798, 10.721, 7.369], [4.683, 9.406, 3.764], [5.188, 11.049, 5.362], [6.048, 2.714, 4.036], [10.078, 4.901, 12.251], [6.66, 8.044, 10.347], [7.404, 1.363, 9.7], [1.996, 3.912, 8.194], [10.509, 4.586, 6.689], [12.423, 1.028, 12.131], [4.574, 1.012, 1.923], [7.59, 4.681, 7.07], [5.11, 10.139, 7.607], [2.301, 3.739, 3.605], [6.289, 0.96, 7.549], [10.933, 10.508, 0.868], [4.549, 11.152, 2.051], [12.502, 5.408, 1.442], [9.38, 10.009, 4.933], [1.92, 0.138, 11.322], [9.818, 4.421, 2.607], [6.333, 8.323, 2.414], [12.147, 4.555, 10.173], [8.581, 7.483, 11.729], [3.613, 8.242, 7.988], [5.676, 7.23, 6.73], [5.648, 5.023, 3.788], [8.97, 2.893, 6.353], [6.243, 10.092, 0.84], [5.301, 4.736, 12.133], [9.243, 6.421, 3.885]]}}, "structure_relaxed_by_dft": {"cubic_cell_side_angstrom": 12.515, "positions_angstrom": {"H": [[0.245, 6.532, 0.493], [10.514, 3.504, 3.555], [12.273, 5.42, 3.761], [2.056, 0.501, 9.879], [1.107, 11.435, 1.735], [3.334, 10.878, 1.105], [1.005, 6.361, 3.33], [0.541, 8.101, 2.406], [12.107, 1.935, 2.748], [10.524, 11.556, 1.807], [0.366, 12.432, 4.867], [11.002, 0.242, 6.373], [11.44, 10.396, 3.84], [0.921, 3.704, 4.274], [3.061, 8.012, 0.321], [2.098, 8.75, 2.528], [10.371, 0.119, 8.571], [1.623, 1.049, 7.71], [11.735, 8.236, 4.315], [1.563, 2.5, 8.434]], "N": [[8.396, 11.012, 5.865], [6.915, 12.449, 10.726], [11.075, 5.608, 11.046], [7.962, 1.294, 0.399], [7.843, 10.758, 0.461], [8.386, 3.707, 1.928], [9.544, 12.215, 11.072], [9.564, 3.337, 11.61], [5.998, 1.87, 2.451], [0.084, 6.048, 3.03], [10.908, 4.755, 1.258], [8.7, 5.901, 0.065], [1.139, 8.9, 2.242], [9.754, 8.654, 5.94], [10.883, 10.818, 4.58], [6.792, 3.849, 12.307]], "Si": [[1.708, 3.754, 1.309], [6.976, 8.775, 8.077], [7.564, 4.912, 0.947], [5.534, 5.227, 7.988], [1.509, 10.303, 11.408], [11.841, 11.742, 5.684], [5.243, 9.711, 11.335], [3.912, 1.124, 12.128], [4.839, 2.102, 6.009], [9.2, 6.031, 8.084], [12.358, 10.362, 9.699], [9.689, 0.817, 9.692], [9.231, 8.387, 7.543], [8.078, 12.237, 12.031], [10.166, 6.802, 10.15], [3.865, 4.097, 6.802], [10.894, 7.502, 5.301], [0.714, 1.657, 1.799], [7.919, 2.655, 11.704], [5.218, 12.08, 10.767], [12.362, 7.211, 7.202], [3.495, 7.795, 5.258], [2.689, 1.408, 3.32], [8.609, 8.595, 3.035], [2.435, 12.375, 7.362], [12.492, 4.95, 7.814], [2.05, 4.798, 10.319], [3.169, 8.683, 11.498], [11.2, 8.448, 8.919], [1.679, 8.6, 6.694], [5.748, 6.1, 1.689], [3.47, 0.281, 5.316], [7.306, 12.229, 5.698], [5.372, 6.097, 10.192], [7.234, 6.008, 5.161], [8.949, 9.335, 0.778], [11.139, 11.642, 11.444], [10.956, 2.525, 10.808], [8.089, 1.663, 4.452], [0.693, 10.128, 1.143], [3.278, 3.52, 12.023], [7.734, 2.002, 2.006], [4.504, 12.203, 8.539], [3.567, 5.345, 4.816], [3.22, 6.93, 9.941], [0.755, 10.739, 7.397], [4.71, 9.423, 3.788], [5.197, 11.095, 5.38], [6.034, 2.709, 4.042], [10.073, 4.879, 12.252], [6.686, 8.06, 10.353], [7.41, 1.346, 9.721], [2.004, 3.891, 8.164], [10.474, 4.508, 6.792], [12.416, 1.018, 12.126], [4.55, 1.005, 1.931], [7.579, 4.655, 7.053], [5.136, 10.181, 7.615], [2.268, 3.739, 3.609], [6.271, 0.977, 7.574], [10.952, 10.452, 0.881], [4.485, 11.129, 2.037], [0.002, 5.393, 1.416], [9.367, 10.039, 4.966], [1.924, 0.16, 11.329], [9.83, 4.425, 2.615], [6.344, 8.335, 2.429], [12.158, 4.545, 10.154], [8.587, 7.482, 11.756], [3.605, 8.301, 7.941], [5.733, 7.236, 6.722], [5.628, 5.009, 3.771], [8.959, 2.859, 6.382], [6.231, 10.09, 0.863], [5.297, 4.754, 12.122], [9.258, 6.424, 3.907]]}}, "run_times": ["melt and quenches on learned NEPs in LAMMPS, and an anneal on PET-MAD-S 1.6, 6 runs (112 to 113 atoms): 3,618 to 4,423 s each on 4 vCPUs (AMD EPYC).", "r²SCAN+rVV10 relaxation in VASP, 6 runs (112 to 113 atoms): 311 to 954 s each on 16 vCPUs (AMD EPYC, Intel Xeon).", "r²SCAN response to a field in VASP, 4 runs (112 to 113 atoms): 1,121 to 1,400 s each on 16 vCPUs (AMD EPYC, Intel Xeon).", "r²SCAN+rVV10 force constants in VASP, 4 runs (112 to 113 atoms): 525 to 654 s each on 16 vCPUs (AMD EPYC, Intel Xeon).", "r²SCAN+rVV10 elastic constants in VASP, 6 runs (112 to 113 atoms): 824 to 1,446 s each on 16 vCPUs (AMD EPYC, Intel Xeon).", "HSE06 levels in VASP, 4 runs (112 to 113 atoms): 91 to 118 s each on 16 vCPUs (AMD EPYC, Intel Xeon).", "r²SCAN optical spectrum in VASP, 4 runs (112 to 113 atoms): 460 to 620 s each on 16 vCPUs (AMD EPYC, Intel Xeon).", "r²SCAN response to a field in VASP (again, by damped steps, as the Born charges had missed their sum rule) (112 atoms): 2,930 s on 16 vCPUs (AMD EPYC)."]}